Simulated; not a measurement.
{"formula": "Pd4Pt4Zn", "space_group": "I4/mmm", "property": "relaxed structure and formation energy", "method": {"name": "r²SCAN", "program": "dft", "known_error": "On alloys and other crystals with few anions or none in our tests, it missed measured formation enthalpies by 0.05 eV per atom and volumes by 1.5% on average. Its competing phases and elements may have used any of our builds. Put on one zero, their energies agreed within 0.13 meV per atom in nine of ten, but about one magnetic run in fifty ended in another state."}, "notes": ["A learned potential took the relaxation's first steps, and DFT finished it. No distortion of lower symmetry was looked for, except any that an order of spins or orbitals brings, so the crystal may be unstable against one.", "The values with spin–orbit coupling rest on a further run, with no atom moved. All the others leave it out.", "The hull is built from a list of measured and predicted phases of these elements, in the same method. Most of those were relaxed by a learned potential and then loosely by DFT, which in a few left the potential's cell as it was.", "In our tests the cohesive energies of 22 transition metals missed by 0.4 eV per atom on average, and a compound carries its elements' errors in proportion.", "The states at the Fermi level are averaged over about 0.1 eV.", "The formation energy is relative to fcc Pd (ferromagnetic in r²SCAN, unlike the real metal; the moments lower that metal by about 10 meV per Pd atom), fcc Pt and hcp Zn.", "Our list of phases has no other structure of this formula, so none was compared."], "values": {"formation_energy_eV_per_atom": -0.172, "energy_above_hull_meV_per_atom": 23, "cohesive_energy_eV_per_atom": 4.68, "band_gap_eV": 0.0, "states_at_fermi_level_per_eV_per_atom": 1.12, "unenhanced_sommerfeld_coefficient_mJ_per_K2_per_mol_of_atoms": 2.65, "density_g_per_cm3": 15.74, "volume_Å3_per_atom": 14.9, "magnetic_order": "none", "formation_energy_with_spin_orbit_eV_per_atom": -0.167, "band_gap_with_spin_orbit_eV": 0.0, "states_at_fermi_level_with_spin_orbit_per_eV_per_atom": 1.15, "dimensions_of_bonding": 3, "is_polar": false, "nearest_neighbours_Å": {"Pt–Pt": 2.7, "Pd–Zn": 2.71}, "neighbours": {"Pd": "1 Zn at 2.71 Å, 6 Pt (4 at 2.75 and 2 at 2.77 Å) and 5 Pd (4 at 2.80 and 1 at 2.81 Å) [cuboctahedron]", "Pt": "4 Pt (2 at 2.70 and 2 at 2.81 Å), 2 Zn at 2.75 Å and 6 Pd (4 at 2.75 and 2 at 2.77 Å) [cuboctahedron]", "Zn": "4 Pd at 2.71 Å and 8 Pt at 2.75 Å [cuboctahedron]"}, "shortest_distances_of_other_pairs_Å": {"Zn–Zn": 3.95}, "lowest_mixture_of_other_formulas": [{"formula": "Pd2Pt5Zn", "space_group": "I4/mmm", "share_of_atoms": 0.556, "formation_energy_eV_per_atom": -0.222, "structure_is_from": "Alexandria"}, {"formula": "Pd6PtZn", "space_group": "Fm-3m", "share_of_atoms": 0.333, "formation_energy_eV_per_atom": -0.2, "structure_is_by_analogy": true}, {"formula": "PdPt", "space_group": "R-3m", "share_of_atoms": 0.111, "formation_energy_eV_per_atom": -0.04, "structure_is_from": "the Materials Project"}], "energy_above_that_mixture_meV_per_atom": 23}, "structure": {"cell": {"a": 8.24, "c": 3.95}, "sites": [["Pd", "8i", 0.3292, 0, 0], ["Pt", "8h", 0.3359, 0.3359, 0], ["Zn", "2a", 0, 0, 0]], "relaxed_in": "r²SCAN", "before_relaxation": {"source": "a calculated one from the Alexandria database", "space_group": "I4/mmm", "cell": {"a": 8.317, "c": 3.984}, "sites": [["Pd", "8i", 0.3292, 0, 0], ["Pt", "8h", 0.3357, 0.3357, 0], ["Zn", "2a", 0, 0, 0]]}}, "notes_on_the_results": {"notes": ["No lower state came from starting with parallel or opposed spins."]}, "run_times": {"relaxation_and_ground_state": ["The learned potential PET-MAD, first guess at the structure, which DFT may not use (9 atoms): 9 s on 4 vCPUs (AMD EPYC).", "r²SCAN single point, 10 runs (9 atoms): from 12 s (320 k-points, light settings) to 48 s (320 k-points, spin-polarised, light settings) on 4 vCPUs (Intel Xeon), summing to 4.1 min.", "r²SCAN single point, 8 runs (spin-polarised, light settings): from 9 s (9 atoms, 320 k-points) to 24 s (18 atoms, 180 k-points) on 16 vCPUs (AMD EPYC), summing to 98 s.", "r²SCAN relaxation (9 atoms, 320 k-points, 6 steps): 29 s on 4 vCPUs (Intel Xeon).", "r²SCAN relaxation (9 atoms, 648 k-points, 6 steps): 13 s on 16 vCPUs (AMD EPYC).", "r²SCAN single point with band energies (9 atoms, 320 k-points, bands at 159 k-points): 20 s on 4 vCPUs (Intel Xeon).", "r²SCAN single point with density of states (9 atoms, 192 k-points, 1,536-point k-mesh for the density of states): 29 s on 4 vCPUs (Intel Xeon).", "r²SCAN+SOC single point with density of states (9 atoms, 192 k-points, 1,536-point k-mesh for the density of states): 30 s on 16 vCPUs (Intel Xeon).", "Together these used 60 vCPU-minutes."]}}